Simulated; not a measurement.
{"formula": "Ta5WRu4", "space_group": "P4/mmm", "property": "relaxed structure and formation energy", "method": {"name": "r²SCAN", "program": "dft", "known_error": "On alloys and other crystals with few anions or none in our tests, it missed measured formation enthalpies by 0.05 eV per atom and volumes by 1.5% on average. Its competing phases and elements may have used any of our builds. Put on one zero, their energies agreed within 0.13 meV per atom in nine of ten, but about one magnetic run in fifty ended in another state."}, "notes": ["A learned potential took the relaxation's first steps, and DFT finished it. No distortion of lower symmetry was looked for, except any that an order of spins or orbitals brings, so the crystal may be unstable against one.", "The values with spin–orbit coupling rest on a further run, with no atom moved and the spins started along c. All the others leave it out.", "The hull is built from a list of measured and predicted phases of these elements, in the same method. Most of those were relaxed by a learned potential and then loosely by DFT, which in a few left the potential's cell as it was.", "In our tests the cohesive energies of 22 transition metals missed by 0.4 eV per atom on average, and a compound carries its elements' errors in proportion.", "The states at the Fermi level are averaged over about 0.1 eV.", "A label such as Ta1 counts that element's sites, in the structure's order.", "The formation energy is relative to bcc Ta, bcc W and hcp Ru.", "Our list of phases has no other structure of this formula, so none was compared.", "The magnetic orders were compared without spin–orbit coupling, which is strong on Ru, and can change which is lowest."], "caution": "Some of these results are doubtful; see the notes after them.", "values": {"formation_energy_eV_per_atom": -0.332, "energy_above_hull_meV_per_atom": 56, "cohesive_energy_eV_per_atom": 7.63, "band_gap_eV": 0.0, "states_at_fermi_level_per_eV_per_atom": 0.75, "unenhanced_sommerfeld_coefficient_mJ_per_K2_per_mol_of_atoms": 1.76, "density_g_per_cm3": 15.53, "volume_Å3_per_atom": 15.97, "magnetic_order": "ferromagnetic", "kind_of_order_is_decided_in_this_method": false, "net_moment_μB_per_formula_unit": 1.37, "formation_energy_with_spin_orbit_eV_per_atom": -0.34, "band_gap_with_spin_orbit_eV": 0.0, "states_at_fermi_level_with_spin_orbit_per_eV_per_atom": 0.76, "dimensions_of_bonding": 3, "is_polar": false, "nearest_neighbours_Å": {"Ta–Ru": 2.72, "Ta–W": 2.75}, "neighbours": {"Ta1": "8 Ru at 2.74 Å and 6 Ta (2 at 3.10 and 4 at 3.19 Å)", "Ta2": "8 Ru (4 at 2.72 and 4 at 2.74 Å) and 6 Ta (1 at 3.10, 1 at 3.17 and 4 at 3.19 Å)", "Ta3": "4 W at 2.75 Å, 4 Ru at 2.80 Å and 6 Ta (1 at 3.13, 1 at 3.17 and 4 at 3.19 Å)", "W": "8 Ta at 2.75 Å, 4 W at 3.19 Å and 2 Ru at 3.21 Å", "Ru1": "8 Ta at 2.74 Å and 6 Ru (1 at 3.06, 1 at 3.10 and 4 at 3.19 Å)", "Ru2": "8 Ta (4 at 2.72 and 4 at 2.80 Å), 5 Ru (1 at 3.06 and 4 at 3.19 Å) and 1 W at 3.21 Å"}, "lowest_mixture_of_other_formulas": [{"formula": "TaRu", "space_group": "P2/m", "share_of_atoms": 0.6, "formation_energy_eV_per_atom": -0.429, "structure_is_from": "our own calculations"}, {"formula": "Ta2WRu", "space_group": "P4/mmm", "share_of_atoms": 0.4, "formation_energy_eV_per_atom": -0.327, "structure_is_from": "OQMD"}], "energy_above_that_mixture_meV_per_atom": 56}, "structure": {"cell": {"a": 3.194, "c": 15.653}, "sites": [["Ta", "1a", 0, 0, 0], ["Ta", "2g", 0, 0, 0.1978], ["Ta", "2g", 0, 0, 0.4], ["W", "1d", 0.5, 0.5, 0.5], ["Ru", "2h", 0.5, 0.5, 0.0991], ["Ru", "2h", 0.5, 0.5, 0.2946]], "relaxed_in": "r²SCAN", "before_relaxation": {"source": "a calculated one from the Alexandria database", "space_group": "P4/mmm", "cell": {"a": 3.221, "c": 15.65}, "sites": [["Ta", "1a", 0, 0, 0], ["Ta", "2g", 0, 0, 0.1979], ["Ta", "2g", 0, 0, 0.3996], ["W", "1d", 0.5, 0.5, 0.5], ["Ru", "2h", 0.5, 0.5, 0.0983], ["Ru", "2h", 0.5, 0.5, 0.2939]]}}, "notes_on_the_results": {"notes": ["The magnetic order is undecided, since the lowest states are too close to rank with confidence. DFT often gives a metal weak moments that the real one lacks, so this one's may not be real."]}, "run_times": {"relaxation_and_ground_state": ["The learned potential PET-MAD, first guess at the structure, which DFT may not use (10 atoms): 13 s on 4 vCPUs (Intel Xeon).", "r²SCAN single point, 8 runs (10 atoms): from 12 s (50 k-points, spin-polarised) to 90 s (256 k-points, spin-polarised, light settings) on 4 vCPUs (Intel Xeon), summing to 5.4 min.", "r²SCAN single point, 14 runs (spin-polarised): from 19 s to 2.1 min (both of those: 20 atoms, 128 k-points, light settings) on 16 vCPUs (Intel Xeon), summing to 9.0 min.", "r²SCAN relaxation, 3 runs (spin-polarised): from 30 s (10 atoms, 256 k-points, 5 steps) to 3.3 min (20 atoms, 288 k-points, 4 steps) on 16 vCPUs (Intel Xeon), summing to 4.3 min.", "r²SCAN single point, 9 runs (spin-polarised, light settings): from 19 s (20 atoms, 128 k-points) to 2.5 min (40 atoms, 64 k-points) on 16 vCPUs, summing to 7.2 min.", "r²SCAN single point with band energies (10 atoms, 576 k-points, bands at 162 k-points, spin-polarised): 20 s on 16 vCPUs (Intel Xeon).", "r²SCAN single point with density of states (10 atoms, 162 k-points, 1,296-point k-mesh for the density of states, spin-polarised): 14 s on 16 vCPUs (Intel Xeon).", "r²SCAN+SOC single point with density of states (10 atoms, 162 k-points, 1,296-point k-mesh for the density of states): 67 s on 16 vCPUs (Intel Xeon).", "Together these used 6.3 vCPU-hours."]}}